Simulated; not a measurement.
{"series": "Exchange of hydroxide, oxide or water for H₄SiO₄, to give Ge(IV) with 2 × silicate, at a net charge of q", "what_changes": "the net charge q, by protons", "about": "These values are gathered from the members' own records, and the series may have further members that aren't given here. A pair of members is compared in the methods that have both. The methods disagree on it if two put it in opposite orders, each by more than any stated margin, and it's otherwise too close to tell if one is within that margin. Signs are counted likewise. A percentage is null where the mean size is within the margin. Agreement between methods doesn't show that they're right.", "quantities": [{"quantity": "log₁₀ K of exchange, with 12 outer waters", "methods_and_checks": ["Single points in def2-TZVPD and SMD water, with any CCSD(T) in a local approximation (DLPNO) and near its basis limit, on B3LYP-D4's structures and vibrations of the lowest forms that a learned potential proposed, at 25 °C. Any CCSD(T) has ωB97M-V's outer waters. All methods share their arrangements, which scatter by about 6 kJ/mol a solute, so small differences between members may be chance. We found too few measured constants of this sort to check it. As a rough guide, this is the check of our binding constants. Against 553 binding constants that were measured, or follow from measured constants, ωB97M-V's values with 12 outer waters were 2.5 powers of ten off on average (50% of their mean size), with a mean error of +1.8."], "members": [{"member": "q = 0", "note": "[Ge(H₃SiO₄)(OH)₃] + H₄SiO₄ ⇌ [Ge(H₃SiO₄)₂(OH)₂] + H₂O.", "ωB97M-V": -1.4, "PBE0-D3(BJ)": -2.3, "r²SCAN-D4": -2.8, "CCSD(T)": -1.5}, {"member": "q = −1", "note": "[Ge(H₃SiO₄)(OH)₄]⁻ + H₄SiO₄ ⇌ [Ge(H₃SiO₄)₂(OH)₃(H₂O)]⁻.", "ωB97M-V": 0.7, "PBE0-D3(BJ)": -0.2, "r²SCAN-D4": 0.9}, {"member": "q = −2", "note": "[Ge(H₂SiO₄)(OH)₄]²⁻ + H₄SiO₄ ⇌ [Ge(H₃SiO₄)₂(OH)₄]²⁻.", "ωB97M-V": 2.5, "PBE0-D3(BJ)": 0.5, "r²SCAN-D4": 0.9}], "agreement": {"margin": 0.5, "all methods": {"on_each_member's_sign": {"agree": 1, "disagree": 0, "too_close_to_tell": 2}, "on_each_pair's_order": {"agree": 2, "disagree": 0, "too_close_to_tell": 1}}, "PBE0-D3(BJ) against ωB97M-V": {"on_each_member's_sign": {"agree": 1, "disagree": 0, "too_close_to_tell": 2}, "on_each_pair's_order": {"agree": 3, "disagree": 0}, "mean_difference": -1.27, "mean_absolute_difference_as_percent_of_the_mean_size": 82.6, "mean_absolute_difference_in_changes_between_members_as_percent_of_their_mean_size": 28.2}, "r²SCAN-D4 against ωB97M-V": {"on_each_member's_sign": {"agree": 3, "disagree": 0}, "on_each_pair's_order": {"agree": 2, "disagree": 0, "too_close_to_tell": 1}, "mean_difference": -0.933, "mean_absolute_difference_as_percent_of_the_mean_size": 69.6, "mean_absolute_difference_in_changes_between_members_as_percent_of_their_mean_size": 46.2}}}, {"quantity": "log₁₀ K of exchange, with no outer waters", "methods_and_checks": ["Single points in def2-TZVPD and SMD water, with any CCSD(T) in a local approximation (DLPNO) and near its basis limit, on B3LYP-D4's structures and vibrations of the lowest forms that a learned potential proposed, at 25 °C. Each species' form was chosen by ωB97M-V, allowing for outer waters, and so needn't be its lowest without them, or in another method. We found too few measured constants of this sort to check it. As a rough guide, this is the check of our binding constants. Against 553 binding constants that were measured, or follow from measured constants, ωB97M-V's values with no outer waters were 9.3 powers of ten off on average (185% of their mean size), with a mean error of +9.3."], "members": [{"member": "q = 0", "note": "[Ge(H₃SiO₄)(OH)₃] + H₄SiO₄ ⇌ [Ge(H₃SiO₄)₂(OH)₂] + H₂O.", "ωB97M-V": -0.2, "PBE0-D3(BJ)": 0.0, "r²SCAN-D4": -0.1, "LC-ωPBE-D3(BJ)": 0.1, "CCSD(T)": -0.4}, {"member": "q = −1", "note": "[Ge(H₃SiO₄)(OH)₄]⁻ + H₄SiO₄ ⇌ [Ge(H₃SiO₄)₂(OH)₃]⁻ + H₂O.", "ωB97M-V": 0.8, "PBE0-D3(BJ)": 1.2, "r²SCAN-D4": 0.9, "LC-ωPBE-D3(BJ)": 1.4, "CCSD(T)": 0.5}, {"member": "q = −2", "note": "[Ge(H₂SiO₄)(OH)₄]²⁻ + H₄SiO₄ ⇌ [Ge(H₃SiO₄)₂(OH)₄]²⁻.", "ωB97M-V": 4.6, "PBE0-D3(BJ)": 4.3, "r²SCAN-D4": 5.7, "LC-ωPBE-D3(BJ)": 4.0}], "agreement": {"margin": 0.5, "all methods": {"on_each_member's_sign": {"agree": 1, "disagree": 0, "too_close_to_tell": 2}, "on_each_pair's_order": {"agree": 3, "disagree": 0}}, "PBE0-D3(BJ) against ωB97M-V": {"on_each_member's_sign": {"agree": 2, "disagree": 0, "too_close_to_tell": 1}, "on_each_pair's_order": {"agree": 3, "disagree": 0}, "mean_difference": 0.1, "mean_absolute_difference_as_percent_of_the_mean_size": 16.1, "mean_absolute_difference_in_changes_between_members_as_percent_of_their_mean_size": 14.6}, "r²SCAN-D4 against ωB97M-V": {"on_each_member's_sign": {"agree": 2, "disagree": 0, "too_close_to_tell": 1}, "on_each_pair's_order": {"agree": 3, "disagree": 0}, "mean_difference": 0.433, "mean_absolute_difference_as_percent_of_the_mean_size": 23.2, "mean_absolute_difference_in_changes_between_members_as_percent_of_their_mean_size": 20.8}, "LC-ωPBE-D3(BJ) against ωB97M-V": {"on_each_member's_sign": {"agree": 2, "disagree": 0, "too_close_to_tell": 1}, "on_each_pair's_order": {"agree": 3, "disagree": 0}, "mean_difference": 0.1, "mean_absolute_difference_as_percent_of_the_mean_size": 26.8, "mean_absolute_difference_in_changes_between_members_as_percent_of_their_mean_size": 25.0}, "CCSD(T) against ωB97M-V": {"on_each_member's_sign": {"agree": 0, "disagree": 0, "too_close_to_tell": 2}, "on_each_pair's_order": {"agree": 1, "disagree": 0}, "mean_difference": -0.25, "mean_absolute_difference_as_percent_of_the_mean_size": null, "mean_absolute_difference_in_changes_between_members_as_percent_of_their_mean_size": 10.0}}}, {"quantity": "the product's shortest bond from the centre to that ligand, in Å", "methods_and_checks": ["B3LYP-D4 in C-PCM water, with no outer waters. Each species' form was chosen by ωB97M-V, allowing for outer waters, and so needn't be its lowest without them, or in another method."], "members": [{"member": "q = 0", "note": "In [Ge(H₃SiO₄)₂(OH)₂].", "B3LYP-D4": 1.765}, {"member": "q = −1", "note": "In [Ge(H₃SiO₄)₂(OH)₃]⁻.", "B3LYP-D4": 1.818}, {"member": "q = −2", "note": "In [Ge(H₃SiO₄)₂(OH)₄]²⁻.", "B3LYP-D4": 1.922}]}]}